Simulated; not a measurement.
{"formula": "SrCa2I6", "space_group": "C2/m", "property": "refractive index and optical absorption", "method": {"name": "r²SCAN+rVV10 by independent particles, moved to HSE06's gap, without excitons, local fields, phonons or spin–orbit coupling", "program": "dft", "known_error": "In our tests on 54 crystals with direct gaps over 1.2 eV, it missed the refractive index measured below the gap by 3% on average, while Abbe numbers were about a quarter too high, and absorption near the edge was often only half the measured."}, "notes": ["Local fields would lower the index and the absorption most for light polarised perpendicular to its layers. In our tests on four layered semiconductors, that index less the one within the layers was 0.2 to 0.6 too high, so a large birefringence may be half the real one, and a small one many times too small or of the wrong sign. If p, d or f levels of I form a band edge, spin–orbit coupling mixes them, which can brighten a weak or forbidden transition, though not one that parity forbids.", "The onsets rest on HSE06's gap, which is too narrow in such halides, and leave out excitons, which lower a real edge and so take back part of that error. In our tests on five, that gap lay from 1.5 eV under the measured edge of absorption to 0.3 above it.", "Coordinates of k are in the reciprocal axes of the conventional cell.", "The remaining notes are on the crystal's structure and ground state.", "The gap of a halide in r²SCAN+rVV10 is typically 25 to 35% too narrow, by our tests.", "With spin–orbit coupling a gap in r²SCAN+rVV10 is usually too narrow, so it needn't be nearer the real one than the gap without."], "caution": "Some of these results are doubtful; see the notes after them.", "structure": {"cell": {"a": 19.175, "b": 4.558, "c": 8.805, "beta": 99.66}, "sites": [["Sr", "2a", 0, 0, 0], ["Ca", "4i", 0.3318, 0, 0.662], ["I", "4i", 0.1726, 0, 0.0934], ["I", "4i", 0.1664, 0, 0.5838], ["I", "4i", 0.4976, 0, 0.7355]], "relaxed_in": "r²SCAN+rVV10", "starting_structure": "a calculated one from the Alexandria database"}, "values": {"refractive_index_at_long_wavelengths": 1.91, "electronic_permittivity": 3.63, "refractive_index_at_589_nm": 1.96, "refractive_index_at_589_nm_by_polarisation": {"at 38° from c": 1.94, "along b": 1.96, "at 48° from a": 1.96}, "birefringence_at_long_wavelengths": 0.018, "birefringence_at_589_nm": 0.02, "abbe_number": 25, "onset_of_direct_absorption_at_1_per_μm_eV": 5.26, "onset_above_band_gap_eV": 0.75, "onset_of_direct_absorption_at_10_per_μm_eV": 5.44, "direct_absorption_at_589_nm_per_μm": 0, "efficiency_of_an_ideal_solar_cell_0.5_μm_thick_by_direct_absorption_percent": 0.0}, "ground_state": {"method": "r²SCAN+rVV10", "program": "dft", "energy_above_hull_meV_per_atom": 9, "magnetic_order": "none"}, "notes_on_the_results": {"notes": ["Every transition is moved up by 0.63 eV, which makes the least direct gap 4.68 eV, as in HSE06. The band gap in HSE06 is 4.51 eV, and without phonons nothing is absorbed between the two.", "The transition across r²SCAN+rVV10's least direct gap, at a point near k = (0.44, 0, 0.06), is weak: its Kane energy 2|p|²/m is 0.01 eV, as a mean over polarisations. The first transition at that point whose mean Kane energy is 1 eV or more lies 0.73 eV higher.", "Direct absorption that is under 1 per μm, but can still matter in a thick piece, begins at the least direct gap of 4.68 eV.", "The polarisations' onsets lie close together: their spread, from where one reaches 1 per μm to where all do, is 0.04 eV.", "Up to 12 eV, the mean ε₂, smoothed by 0.1 eV, has peaks of 6.0 at 5.8 eV, 6.8 at 7.9 eV and 3.4 at 9.8 eV.", "Spin–orbit coupling, which is left out, narrows the least direct gap by 0.28 eV, and may move the onsets by as much.", "The remaining notes are on the crystal's structure and ground state.", "Only estimates put some other structures of this formula higher, so one may still be lower. They rest partly on a stored DFT result in the DFT code's r²SCAN+rVV10, and partly on structures that a learned potential relaxed, and DFT didn't."]}, "run_times": {"this_property": ["HSE06 single point with band energies (9 atoms, 15 k-points, bands at 7 k-points): 21 s on 16 vCPUs (AMD EPYC).", "r²SCAN+rVV10 single point with independent-particle optics (9 atoms, 48 k-points, 144 bands, k·p interpolation between the k-points): 3.6 min on 4 vCPUs (Intel Xeon).", "r²SCAN+rVV10 single point with independent-particle optics (9 atoms, 48 k-points, 1 k-point for the optics, 44 empty bands): 75 s on 4 vCPUs (Intel Xeon).", "Together these used 25 vCPU-minutes."]}}